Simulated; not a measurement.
{"material": "Fe(110) on Y₂Si₂O₇(111) (thortveitite structure)", "family": "metal films on oxides and halides", "design": {"metal": "Fe(110)", "substrate": "Y2Si2O7(111)"}, "interface": "Fe(110) on Y₂Si₂O₇(111) (thortveitite structure)", "metal_structure": "bcc", "model": "A clean film on a clean face, at 0 K. It is strained to a common cell with at least six of its atoms to a layer, and never to a smaller one or a multiple of that, even where the two lattices match, so it usually meets the face at many different sites. The work of adhesion is the work to part them, or twice the metal's surface energy if that is less. The contact angle follows from it by the Young–Dupré equation.", "method": "r²SCAN+rVV10 with PAW at 450 eV, in the DFT code. The learned potential PET-MAD searched for the face's reconstruction and the film's placing, and DFT relaxed the lowest that it found, with the ceramic's lower half held and the film's outer layers rigid. There is no dipole correction. Each material's crystal and surface energy, and an insulator's band edges, were calculated once beforehand, and aren't among this design's timed runs.", "check_against_measurements": {"summary": "The work of adhesion was compared with published wetting, mostly read at second hand (Harding 1970, Ogino 1973, Li 1992, Gladkikh 2015, and others). Nearly all is of liquid drops, whose works were divided by 0.78, the median ratio of the liquids' measured tensions to the calculated surface energies. On 46 pairs, changes were 0.73 J/m² off, against 0.84 for predicting none, but changes of substrate alone were no better than predicting none, and Fe, Co and Ni on silica came out about 1 J/m² too low. So the least change is supported only for a change of metal. A single contact angle, fitted to all pairs, does better, at 0.60. Pairs that reacted in the laboratory were left out, though some are allowed here, such as Ti on MgO. The angle was not scored, and the height and the barrier are unchecked. Three pairs that were found later, on Y₂O₃ and BaTiO₃, were missed by 0.4 to 0.6 J/m², and leave those figures nearly as they are. Only 16 of the listed crystals were compared, so the rest are unchecked, as are films of Sb, Bi and compounds.", "properties": {"work of adhesion": {"bar": "missed, with an error in a change of 0.73 J/m² where at most 0.45 was allowed, and 73% of signs right where 80% were needed", "least_change_taken_as_resolved": "0.8 J/m²"}}, "failed": {"a work of adhesion's change between two substrates": "an error in a change of 0.68 J/m², against a bar of 0.45 and 0.60 for predicting no change"}}, "known_limit": "The work to part is the strained film's, while the metal's surface energy is the unstrained one. The contact angle, the cap on the work of adhesion and any interface energy therefore mix the two, and may be biased where the strain changes the film's area by over 5%, as it does in this cell. The size of that bias wasn't calculated.", "warnings": ["PET-MAD has no spin and distorts iron films, so this placing is little better than random. A defect left in the film can lower the work by about 0.25 J/m².", "The pair was screened for reactions by a potential with no spin, which can miss this metal's."], "caution": "Some of these results are doubtful; see the notes after them.", "work_of_adhesion_J_per_m2": 1.64, "work_to_part_J_per_m2": 1.64, "work_to_part_before_sides_relax_J_per_m2": 3.0, "work_to_part_by_PET_MAD_J_per_m2": 1.24, "given_back_as_sides_relax_J_per_m2": {"film": 0.11, "ceramic": 1.24}, "contact_angle_degrees": 115, "metal_surface_energy_J_per_m2": 2.84, "ceramic_surface_energy_mean_of_both_faces_J_per_m2": 1.54, "first_layer_above_highest_ceramic_atom_angstrom": 1.25, "first_layer_to_nearest_ceramic_atom": {"Fe–O": {"least_angstrom": 1.95, "mean_angstrom": 2.63, "film_atoms": 16, "film_atoms_near_the_least": 8, "near_means_within_angstrom": 0.35}, "Fe–Y": {"least_angstrom": 2.72, "mean_angstrom": 3.51, "film_atoms": 16, "film_atoms_near_the_least": 3, "near_means_within_angstrom": 0.35}, "Fe–Si": {"least_angstrom": 2.52, "mean_angstrom": 3.56, "film_atoms": 16, "film_atoms_near_the_least": 1, "near_means_within_angstrom": 0.35}}, "in_the_top_angstrom_of_a_cell_of_the_bare_face": "3 O, 1 Y and 1 Si", "area_angstrom2": 87.5, "film_principal_strains": [-0.006, -0.0454], "angle_as_laid_between_film_shortest_in_plane_bond_and_face_shortest_repeat_degrees": 23.5, "k_mesh": [3, 3, 1], "electron_barrier_with_HSE06_edges_eV": 2.41, "ceramic_HSE06_gap_on_its_mesh_eV": 6.62, "barrier_range_over_the_middle_atoms_eV": 0.51, "barrier_definition": "The bulk's HSE06 conduction edge, lined up on the electrostatic potential at the slab's middle atoms, less the slab's r²SCAN+rVV10 Fermi level. The range is the span of those atoms' line-ups. That span is between single sites of a thin, relaxed slab, and isn't the mean's error. In 173 test designs the innermost atoms alone moved the mean by at most about 0.25 eV.", "bulk_HSE06_and_r2SCAN_edges_seconds_on_16_CPUs": 20, "crystals": ["Y₂Si₂O₇ is indexed in C2/m, with a = 6.875 Å, b = 8.963 Å, c = 4.717 Å, β = 101.7°, as DFT relaxed it. It started from the Crystallography Open Database's entry 2013549, which PET-MAD relaxed first."], "structure_relaxed_by_PET_MAD": {"cell_angstrom": [[4.769, 7.744, 0.0], [-6.528, 7.744, 0.0], [0.0, 0.0, 27.182]], "elements": ["O", "O", "Y", "Y", "O", "O", "Si", "Si", "O", "O", "O", "O", "O", "O", "Si", "Si", "O", "O", "Y", "Y", "O", "O", "O", "O", "Y", "Y", "O", "O", "Si", "Si", "O", "O", "O", "O", "O", "O", "Si", "Si", "O", "O", "Y", "Y", "O", "O", "O", "O", "Y", "Y", "O", "O", "Si", "Si", "O", "O", "O", "O", "O", "O", "Si", "Si", "O", "O", "Y", "Y", "O", "O", "Fe", "Fe", "Fe", "Fe", "Fe", "Fe", "Fe", "Fe", "Fe", "Fe", "Fe", "Fe", "Fe", "Fe", "Fe", "Fe", "Fe", "Fe", "Fe", "Fe", "Fe", "Fe", "Fe", "Fe", "Fe", "Fe", "Fe", "Fe", "Fe", "Fe", "Fe", "Fe", "Fe", "Fe", "Fe", "Fe", "Fe", "Fe", "Fe", "Fe", "Fe", "Fe", "Fe", "Fe", "Fe", "Fe", "Fe", "Fe", "Fe", "Fe", "Fe", "Fe", "Fe", "Fe", "Fe", "Fe", "Fe", "Fe", "Fe", "Fe", "Fe", "Fe", "Fe", "Fe"], "positions_angstrom": [[1.172, 7.568, 5.5], [-4.476, 7.568, 5.5], [1.743, 5.251, 6.072], [-3.905, 5.251, 6.072], [0.054, 3.976, 5.797], [-0.826, 11.721, 5.797], [-3.348, 8.263, 6.473], [2.3, 8.263, 6.473], [-2.454, 6.92, 6.782], [3.194, 6.92, 6.782], [-2.076, 9.35, 6.3], [-1.197, 1.606, 6.3], [-3.368, 11.599, 6.63], [-2.489, 3.855, 6.63], [-1.887, 11.01, 6.777], [-1.007, 3.266, 6.777], [-4.32, 8.92, 7.596], [1.328, 8.92, 7.596], [-0.486, 7.64, 7.173], [-6.134, 7.64, 7.173], [0.812, 6.021, 7.923], [-4.836, 6.021, 7.923], [-0.431, 3.315, 8.317], [-1.31, 11.06, 8.317], [1.426, 2.353, 9.202], [0.546, 10.097, 9.202], [-1.005, 8.388, 9.217], [-0.126, 0.644, 9.217], [1.464, 5.828, 9.404], [-4.184, 5.828, 9.404], [2.34, 4.454, 9.479], [-3.308, 4.454, 9.479], [2.429, 7.075, 9.834], [-3.219, 7.075, 9.834], [-3.127, 9.699, 10.262], [2.503, 9.655, 10.382], [-2.26, 8.32, 10.251], [3.412, 8.293, 10.264], [0.218, 5.73, 10.475], [-0.632, 13.483, 10.472], [-2.183, 11.77, 10.297], [-1.334, 4.039, 10.388], [0.33, 2.762, 11.132], [-0.512, 10.546, 11.176], [-1.775, 7.951, 11.759], [3.989, 7.906, 11.741], [-0.163, 6.643, 12.536], [-0.857, 14.364, 12.477], [-2.398, 12.736, 12.318], [-1.664, 4.929, 12.474], [0.904, 2.397, 12.596], [-0.113, 10.252, 12.724], [-4.794, 8.737, 12.554], [0.673, 8.821, 12.825], [1.982, 3.595, 12.903], [0.939, 11.434, 13.153], [1.956, 6.34, 13.017], [-3.705, 6.283, 13.571], [2.78, 4.972, 13.184], [-2.787, 4.859, 13.704], [-1.404, 10.194, 13.72], [-0.256, 2.306, 13.723], [-2.886, 8.536, 13.595], [2.756, 8.632, 13.41], [3.209, 4.871, 14.769], [-1.21, 7.007, 14.629], [-4.358, 8.822, 16.114], [-3.874, 11.134, 15.859], [-1.731, 5.439, 15.718], [-2.076, 7.872, 16.107], [-1.456, 10.205, 15.748], [-1.807, 12.602, 15.96], [-1.524, 15.058, 15.853], [-6.454, 9.703, 15.674], [0.41, 4.419, 15.899], [0.179, 6.842, 15.968], [0.8, 9.323, 15.888], [0.389, 11.66, 16.022], [-4.104, 6.36, 15.682], [-4.118, 13.78, 16.059], [2.923, 8.363, 15.982], [-2.146, 3.109, 16.032], [-5.697, 8.267, 17.827], [-5.284, 10.743, 17.674], [-3.111, 5.034, 17.674], [-3.492, 7.305, 17.774], [-2.912, 9.807, 17.662], [-3.285, 12.163, 17.806], [-2.831, 14.668, 17.788], [-1.292, 1.674, 17.805], [-0.9, 4.103, 17.749], [-1.183, 6.454, 17.852], [-0.7, 8.926, 17.691], [-1.048, 11.238, 17.779], [-0.606, 13.685, 17.661], [1.018, 5.403, 17.803], [1.469, 7.888, 17.725], [1.213, 10.284, 17.812], [-4.708, 9.644, 19.664], [-4.63, 12.064, 19.664], [-2.559, 6.256, 19.664], [-2.48, 8.676, 19.664], [-2.402, 11.096, 19.664], [-2.324, 13.516, 19.664], [-2.246, 15.936, 19.664], [-6.936, 10.612, 19.664], [-0.331, 5.288, 19.664], [-0.252, 7.708, 19.664], [-0.174, 10.128, 19.664], [-0.096, 12.548, 19.664], [-4.786, 7.224, 19.664], [-4.552, 14.484, 19.664], [2.054, 9.16, 19.664], [-2.637, 3.836, 19.664], [-5.861, 8.918, 21.682], [-5.783, 11.338, 21.682], [-3.712, 5.53, 21.682], [-3.634, 7.95, 21.682], [-3.555, 10.37, 21.682], [-3.477, 12.79, 21.682], [-3.399, 15.21, 21.682], [-1.562, 2.142, 21.682], [-1.484, 4.562, 21.682], [-1.406, 6.982, 21.682], [-1.327, 9.402, 21.682], [-1.249, 11.822, 21.682], [-1.171, 14.242, 21.682], [0.822, 6.014, 21.682], [0.901, 8.434, 21.682], [0.979, 10.854, 21.682]]}, "structure_relaxed_by_DFT": {"cell_angstrom": [[4.769, 7.744, 0.0], [-6.528, 7.744, 0.0], [0.0, 0.0, 27.182]], "elements": ["O", "O", "Y", "Y", "O", "O", "Si", "Si", "O", "O", "O", "O", "O", "O", "Si", "Si", "O", "O", "Y", "Y", "O", "O", "O", "O", "Y", "Y", "O", "O", "Si", "Si", "O", "O", "O", "O", "O", "O", "Si", "Si", "O", "O", "Y", "Y", "O", "O", "O", "O", "Y", "Y", "O", "O", "Si", "Si", "O", "O", "O", "O", "O", "O", "Si", "Si", "O", "O", "Y", "Y", "O", "O", "Fe", "Fe", "Fe", "Fe", "Fe", "Fe", "Fe", "Fe", "Fe", "Fe", "Fe", "Fe", "Fe", "Fe", "Fe", "Fe", "Fe", "Fe", "Fe", "Fe", "Fe", "Fe", "Fe", "Fe", "Fe", "Fe", "Fe", "Fe", "Fe", "Fe", "Fe", "Fe", "Fe", "Fe", "Fe", "Fe", "Fe", "Fe", "Fe", "Fe", "Fe", "Fe", "Fe", "Fe", "Fe", "Fe", "Fe", "Fe", "Fe", "Fe", "Fe", "Fe", "Fe", "Fe", "Fe", "Fe", "Fe", "Fe", "Fe", "Fe", "Fe", "Fe", "Fe", "Fe"], "positions_angstrom": [[1.172, 7.568, 5.5], [-4.476, 7.568, 5.5], [1.743, 5.251, 6.072], [-3.905, 5.251, 6.072], [0.054, 3.976, 5.797], [-0.826, 11.721, 5.797], [-3.348, 8.263, 6.473], [2.3, 8.263, 6.473], [-2.454, 6.92, 6.782], [3.194, 6.92, 6.782], [-2.076, 9.35, 6.3], [-1.197, 1.606, 6.3], [-3.368, 11.599, 6.63], [-2.489, 3.855, 6.63], [-1.887, 11.01, 6.777], [-1.007, 3.266, 6.777], [-4.32, 8.92, 7.596], [1.328, 8.92, 7.596], [-0.486, 7.64, 7.173], [-6.134, 7.64, 7.173], [0.812, 6.021, 7.923], [-4.836, 6.021, 7.923], [-0.431, 3.315, 8.317], [-1.31, 11.06, 8.317], [1.426, 2.353, 9.202], [0.546, 10.097, 9.202], [-1.005, 8.388, 9.217], [-0.126, 0.644, 9.217], [1.464, 5.828, 9.404], [-4.184, 5.828, 9.404], [2.34, 4.454, 9.479], [-3.308, 4.454, 9.479], [2.429, 7.075, 9.834], [-3.219, 7.075, 9.834], [-3.133, 9.688, 10.261], [2.505, 9.673, 10.326], [-2.253, 8.318, 10.247], [3.404, 8.306, 10.275], [0.226, 5.724, 10.473], [-0.646, 13.481, 10.451], [-2.193, 11.767, 10.31], [-1.336, 4.049, 10.413], [0.321, 2.754, 11.106], [-0.54, 10.516, 11.136], [-1.724, 7.94, 11.728], [3.941, 7.938, 11.77], [-0.125, 6.647, 12.554], [-0.869, 14.37, 12.444], [-2.431, 12.769, 12.276], [-1.615, 4.921, 12.506], [0.894, 2.399, 12.573], [-0.109, 10.237, 12.68], [-4.809, 8.737, 12.533], [0.722, 8.826, 12.754], [1.967, 3.598, 12.88], [0.918, 11.457, 13.05], [1.986, 6.304, 13.216], [-3.675, 6.307, 13.425], [2.825, 4.917, 13.252], [-2.83, 4.874, 13.642], [-1.381, 10.19, 13.696], [-0.276, 2.303, 13.696], [-2.863, 8.499, 13.527], [2.729, 8.586, 13.523], [3.412, 4.673, 14.76], [-1.147, 7.17, 14.545], [-4.192, 9.082, 16.155], [-4.164, 11.465, 16.094], [-2.04, 5.697, 15.89], [-1.97, 8.128, 16.165], [-1.835, 10.516, 15.765], [-1.745, 13.038, 16.025], [-1.744, 15.426, 16.056], [-6.447, 10.063, 15.684], [0.181, 4.722, 16.149], [0.268, 7.186, 15.951], [0.398, 9.599, 16.042], [0.454, 12.016, 16.034], [-4.31, 6.697, 15.901], [-4.052, 13.972, 16.016], [2.572, 8.622, 16.238], [-2.132, 3.317, 15.976], [-5.339, 8.352, 18.117], [-5.276, 10.77, 18.08], [-3.18, 4.989, 18.07], [-3.128, 7.392, 18.106], [-3.004, 9.833, 18.089], [-2.939, 12.239, 18.092], [-2.874, 14.659, 18.115], [-1.0, 1.608, 18.106], [-0.972, 4.002, 18.096], [-0.886, 6.422, 18.068], [-0.788, 8.861, 18.111], [-0.725, 11.267, 18.046], [-0.633, 13.686, 18.074], [1.361, 5.457, 18.112], [1.402, 7.866, 18.115], [1.519, 10.31, 18.107], [-4.179, 9.092, 20.159], [-4.101, 11.513, 20.159], [-2.029, 5.704, 20.159], [-1.951, 8.124, 20.159], [-1.873, 10.545, 20.159], [-1.794, 12.965, 20.159], [-1.716, 15.385, 20.159], [-6.407, 10.061, 20.159], [0.199, 4.736, 20.159], [0.277, 7.156, 20.159], [0.355, 9.576, 20.159], [0.434, 11.997, 20.159], [-4.257, 6.672, 20.159], [-4.022, 13.933, 20.159], [2.583, 8.608, 20.159], [-2.107, 3.284, 20.159], [-5.332, 8.366, 22.178], [-5.254, 10.787, 22.178], [-3.182, 4.978, 22.178], [-3.104, 7.398, 22.178], [-3.026, 9.819, 22.178], [-2.948, 12.239, 22.178], [-2.869, 14.659, 22.178], [-1.032, 1.59, 22.178], [-0.954, 4.01, 22.178], [-0.876, 6.43, 22.178], [-0.798, 8.85, 22.178], [-0.72, 11.271, 22.178], [-0.641, 13.691, 22.178], [1.352, 5.462, 22.178], [1.43, 7.882, 22.178], [1.508, 10.303, 22.178]]}, "notes_on_the_results": {"warnings": ["This interface has reacted: the film has pulled 1 O out of place, breaking each one's shortest bond to the ceramic. So these works are not those of an intact interface.", "The ceramic's top, from which the height is taken, is at its highest O, and 0.65 Å above the bare face's. Of the atoms in its outer 1 Å, 4 of 10 O have risen by 0.43 to 0.73 Å, 2 of 2 Si have risen by 0.15 to 0.53 Å and 4 of 10 O have sunk by 0.28 to 0.78 Å. The rest have kept their heights within 0.1 Å."]}, "run_times": ["search of a film's placings with PET-MAD (130 atoms): 269 s on 16 vCPUs (AMD EPYC).", "r²SCAN+rVV10 relaxation of a slab (130 atoms): 1,443 s on 60 vCPUs (AMD EPYC).", "r²SCAN+rVV10 relaxation of a slab, 6 runs (64 to 66 atoms): 89 to 1,089 s each on 16 vCPUs (AMD EPYC, Intel Xeon).", "r²SCAN+rVV10 levels of a slab (130 atoms): 326 s on 60 vCPUs (Intel Xeon)."]}